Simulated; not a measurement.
{"formula": "CaSn2GeTe4", "space_group": "P2/m", "property": "electronic permittivity and Born charges", "method": {"name": "HSE06 perturbation theory, with the ions held, on the structure from r²SCAN+rVV10", "program": "dft", "known_error": "In our tests of HSE06 on 19 crystals without moments, the electronic permittivity was typically 2% from the measured one, and at worst 35% too low."}, "notes": ["The remaining notes are on the crystal's structure and ground state.", "The ground state's two gaps alone don't show whether spin–orbit coupling has inverted the bands.", "With spin–orbit coupling a gap in r²SCAN+rVV10 is usually too narrow, unless the bands are inverted, so it needn't be nearer the real one than the gap without."], "caution": "Some of these results are doubtful; see the notes after them.", "values": {"electronic_permittivity": null, "refractive_index": null, "principal_refractive_indices": null, "birefringence": null, "reflectance_below_the_gap": null, "electronic_polarisability_Å3_per_formula_unit": null, "electronic_permittivity_tensor": null, "born_charges_e": null}, "structure": {"cell": {"a": 7.672, "b": 4.413, "c": 7.689, "beta": 109.41}, "sites": [["Ca", "1a", 0, 0, 0], ["Sn", "1e", 0.5, 0.5, 0], ["Sn", "1g", 0.5, 0, 0.5], ["Ge", "1f", 0, 0.5, 0.5], ["Te", "2m", 0.238, 0, 0.7386], ["Te", "2n", 0.2428, 0.5, 0.2552]], "relaxed_in": "r²SCAN+rVV10", "starting_structure": "a calculated one from the Alexandria database"}, "ground_state": {"method": "r²SCAN+rVV10", "program": "dft", "energy_above_hull_meV_per_atom": 60, "magnetic_order": "none"}, "notes_on_the_results": {"notes": ["The numbers that follow are only as calculated, and are too unsure to count as results. The response to a field didn't converge with the k-points of our usual mesh, and no finer one was run.", "Electronic permittivity ε∞, with the ions held: 20.19 along b, and from 18.16 to 19.74 in the plane of a and c, with a mean of 19.36. Well below the gap and above the vibrations, the mean gives a refractive index of 4.400, and the birefringence is 0.232.", "Born charges in e, as means over directions: Ca +2.26 (principal values +1.99, +2.05 and +2.74), Sn1 +7.13 (principal values +6.50, +6.79 and +8.12), Sn2 +4.27 (principal values +3.35, +4.48 and +4.99), Ge +7.89 (principal values +6.95, +8.32 and +8.39), Te1 −6.08 (principal values −7.33, −7.29 and −3.63), Te2 −4.70 (principal values −6.82, −3.82 and −3.45).", "Where the gap without exact exchange is narrow or closed, as it is here, HSE06's electronic permittivity can be far off.", "Spin–orbit coupling more than halves the gap in r²SCAN+rVV10, so these values, which leave it out, may be far off.", "The structure's stability wasn't tested in HSE06. In r²SCAN+rVV10 a vibration at Γ is imaginary, at 77i cm⁻¹.", "The remaining notes are on the crystal's structure and ground state.", "In r²SCAN+rVV10, a gap as narrow as this crystal's is often half the real one, or less."]}, "run_times": {"this_property": ["HSE06 single point (8 atoms, 32 k-points): 21 s on 16 vCPUs (Intel Xeon).", "HSE06 DFPT permittivity and Born charges with their ground state (8 atoms, 32 k-points): 28 min on 16 vCPUs (Intel Xeon).", "Together these used 7.5 vCPU-hours."]}}